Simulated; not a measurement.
{"material": "amorphous Sn₅₂Zn₄₀W₈ oxide", "family": "amorphous oxide semiconductors", "design": {"base": "Sn", "second": "Zn", "second_percent": 40, "third": "W", "third_percent": 8, "fourth": null, "fourth_percent": 0}, "nominal_atomic_percent": {"O": 62.69, "Sn": 19.4, "W": 2.99, "Zn": 14.93}, "method": "One cell of this glass, which learned potentials quenched from the melt and DFT then relaxed. One cell's values scatter about the glass's. Springs kept the hot anions from pairing. So fast a quench leaves more disorder than a real glass has, and the composition may really crystallise or unmix. VASP then calculated the cells in r²SCAN+rVV10 at one k-point, without spin. A cell counts as relaxed if no force is over 0.15 eV/Å. A learned potential proposes how the ions follow a strain or a field, and directions in which it slides are pinned. That can leave one cell's modulus a fifth too high. The moduli are Voigt's averages, an upper bound. Neighbours are counted within 1.32 times the cation's usual distance to its three nearest anions, and their means are over the cations. The mean bond length averages each kind of bond's median. The formation energy is from the elements' crystals and molecules, whose runs had their own cutoff and k-meshes, with no correction. The electrons' responses are plain r²SCAN's. ε∞ is from our DFT code, by perturbation theory on a 3×3×3 mesh, with the cells as VASP had relaxed them. The ions' part of κ is VASP's, with Born charges from a finite field at one k-point. The spectrum is VASP's, of independent electrons on a 3×3×3 mesh, with the empty bands raised by HSE06's shift. Tauc's line is fitted where α is 30,000 to 200,000 per cm, and no gap is given where it ends well below the cells' lowest transitions. The index is at 633 nm, from our DFT code's ε∞, with that spectrum's dispersion.", "check_against_measurements": {"summary": "Against measurements on dense films and bulk glasses of oxides and oxynitrides, this method's mean error, and its root-mean-square error in a change, were: density 1% low and 5% (45 cases); Young's modulus 18% low and 21% (29 cases); index 1% high and 3% (34 cases); dielectric constant κ 3% low and 37% (76 cases); Tauc gap 13% low and 23% (31 cases, and 1 with no value). Over amorphous materials of all sorts, they were 1% high and 2% for 50 bond lengths, and 1% high and 13% for 53 coordination numbers. No formation energy or thermal conductivity was compared. Those cases had ε∞ from VASP's finite field at one k-point, so the index and κ with our DFT code's ε∞ haven't been compared with measurements.", "properties": {"density": {"bar": "met", "least_change_taken_as_resolved": "12%"}, "Young's modulus": {"bar": "missed, with an error in a change of 21% (23% among films), against a bar of 11% and 64% for predicting no change", "least_change_taken_as_resolved": "26%"}, "refractive index": {"bar": "missed, with an error in a change of 4.1% among films, against a bar of 3.5% and 19% for predicting no change", "least_change_taken_as_resolved": "7%"}, "dielectric constant κ": {"bar": "missed, with an error in a change of 37% (45% among films), against a bar of 15% and 90% for predicting no change", "least_change_taken_as_resolved": "57%"}, "mean bond length": {"bar": "missed, with an error in a change of 2.7% among films, against a bar of 2% and 22% for predicting no change", "least_change_taken_as_resolved": "4%"}, "mean coordination number": {"bar": "missed, with an error in a change of 13% (15% among films), against a bar of 10% and 69% for predicting no change", "least_change_taken_as_resolved": "17%"}}}, "atoms_in_the_cell": {"O": 64, "Sn": 20, "W": 3, "Zn": 15}, "density_g_per_cm3": 6.447, "youngs_modulus_gpa": 116.7, "mean_coordination": 5.211, "mean_bond_length_angstrom": 2.023, "formation_energy_ev_per_atom": -1.764, "static_dielectric_constant": 16.172, "refractive_index": 2.121, "tauc_gap_ev": 2.632, "bulk_modulus_gpa": 107.034, "shear_modulus_gpa": 44.262, "electronic_dielectric_constant": 4.282, "hse06_gap_between_levels_at_gamma_ev": 2.57, "failures": [], "structure_from_the_learned_potential": {"cubic_cell_side_angstrom": 10.831, "positions_angstrom": {"O": [[2.451, 6.361, 5.239], [5.957, 1.215, 10.137], [1.035, 1.855, 2.5], [7.968, 8.441, 5.372], [8.781, 10.379, 3.116], [6.194, 8.766, 2.852], [8.862, 5.672, 7.23], [0.619, 8.323, 8.813], [9.554, 0.083, 8.982], [4.253, 8.996, 6.879], [10.687, 6.954, 5.416], [6.164, 5.464, 2.762], [3.549, 0.826, 0.272], [6.04, 2.736, 4.839], [2.495, 3.507, 6.854], [1.441, 7.103, 2.881], [3.018, 3.45, 4.206], [4.926, 4.899, 6.466], [5.702, 0.263, 1.925], [2.018, 6.893, 0.002], [10.125, 7.549, 0.646], [8.484, 8.094, 8.669], [6.152, 3.745, 0.049], [8.871, 2.793, 4.018], [1.96, 9.249, 1.145], [3.089, 0.433, 2.982], [10.667, 2.914, 7.63], [0.313, 0.844, 5.171], [5.891, 10.594, 5.064], [6.942, 10.466, 7.516], [9.284, 2.012, 1.419], [0.834, 4.515, 1.827], [6.252, 7.151, 7.524], [9.712, 5.297, 9.98], [5.483, 7.455, 5.086], [6.068, 9.129, 9.838], [1.821, 0.594, 7.922], [10.107, 9.325, 6.659], [0.399, 3.49, 4.633], [3.588, 6.073, 1.96], [8.734, 4.551, 2.089], [3.192, 9.262, 9.402], [10.76, 10.592, 0.891], [3.79, 3.067, 9.182], [1.504, 4.393, 9.301], [0.054, 9.044, 3.632], [2.845, 6.709, 7.977], [4.415, 8.342, 0.971], [6.85, 6.687, 0.41], [1.824, 9.06, 5.658], [8.667, 2.627, 9.775], [3.429, 1.171, 5.574], [8.166, 2.991, 6.746], [8.668, 0.72, 5.691], [8.595, 7.499, 2.7], [6.948, 4.421, 8.516], [1.022, 1.769, 10.386], [4.064, 3.63, 1.452], [5.398, 2.021, 7.281], [8.162, 9.948, 0.514], [7.583, 5.447, 4.859], [3.413, 8.627, 3.455], [6.784, 2.511, 2.162], [4.577, 6.022, 9.974]], "Sn": [[9.701, 9.072, 1.836], [9.114, 4.071, 8.439], [6.165, 8.917, 6.38], [10.34, 3.303, 2.668], [5.076, 1.99, 1.073], [4.239, 3.084, 5.871], [6.865, 1.301, 6.142], [9.892, 2.383, 5.782], [1.973, 1.613, 4.273], [7.854, 9.862, 9.26], [5.759, 2.898, 9.058], [1.793, 2.535, 8.557], [4.805, 10.13, 3.42], [6.869, 5.4, 6.742], [7.004, 7.205, 3.824], [9.944, 1.213, 10.552], [1.831, 0.464, 1.189], [5.236, 5.385, 0.933], [7.216, 3.902, 3.562], [9.581, 9.968, 4.897]], "W": [[1.241, 7.709, 4.652], [2.935, 7.872, 1.841], [2.258, 7.791, 9.288]], "Zn": [[9.85, 7.249, 9.63], [0.657, 5.041, 0.022], [3.322, 4.97, 9.016], [0.286, 10.299, 7.876], [6.146, 7.115, 9.428], [1.7, 4.635, 5.482], [3.035, 10.428, 6.713], [2.647, 4.413, 2.504], [8.683, 6.275, 1.158], [6.507, 8.67, 0.958], [9.255, 7.571, 6.817], [7.99, 3.415, 0.63], [4.644, 10.39, 10.104], [7.683, 0.728, 2.16], [4.007, 6.969, 6.301]]}}, "structure_relaxed_by_dft": {"cubic_cell_side_angstrom": 10.829, "positions_angstrom": {"O": [[2.47, 6.379, 5.226], [5.978, 1.211, 10.131], [1.039, 1.863, 2.511], [7.978, 8.439, 5.373], [8.772, 10.381, 3.129], [6.196, 8.748, 2.844], [8.891, 5.681, 7.236], [0.612, 8.322, 8.803], [9.547, 0.081, 8.983], [4.266, 8.981, 6.874], [10.71, 6.976, 5.406], [6.161, 5.454, 2.765], [3.541, 0.84, 0.256], [6.028, 2.724, 4.826], [2.494, 3.513, 6.856], [1.425, 7.098, 2.862], [3.003, 3.431, 4.21], [4.938, 4.89, 6.462], [5.675, 0.23, 1.91], [2.006, 6.89, 0.011], [10.124, 7.569, 0.637], [8.459, 8.107, 8.671], [6.148, 3.748, 0.056], [8.857, 2.768, 4.013], [1.991, 9.268, 1.115], [3.087, 0.421, 2.981], [10.656, 2.912, 7.632], [0.303, 0.869, 5.161], [5.894, 10.581, 5.051], [6.926, 10.469, 7.514], [9.293, 2.016, 1.421], [0.825, 4.512, 1.827], [6.256, 7.127, 7.505], [9.695, 5.302, 9.999], [5.485, 7.458, 5.063], [6.066, 9.12, 9.847], [1.818, 0.604, 7.921], [10.101, 9.337, 6.662], [0.356, 3.55, 4.645], [3.58, 6.049, 1.965], [8.729, 4.543, 2.093], [3.193, 9.279, 9.374], [10.763, 10.59, 0.914], [3.787, 3.066, 9.185], [1.491, 4.399, 9.298], [0.087, 9.077, 3.628], [2.842, 6.713, 7.987], [4.42, 8.295, 0.981], [6.864, 6.681, 0.413], [1.833, 9.087, 5.674], [8.666, 2.622, 9.768], [3.44, 1.163, 5.583], [8.141, 3.033, 6.735], [8.67, 0.734, 5.725], [8.613, 7.495, 2.707], [6.954, 4.436, 8.534], [1.012, 1.757, 10.382], [4.071, 3.611, 1.476], [5.399, 2.031, 7.283], [8.167, 9.997, 0.521], [7.59, 5.433, 4.855], [3.379, 8.604, 3.448], [6.778, 2.483, 2.164], [4.581, 6.027, 9.973]], "Sn": [[9.707, 9.074, 1.853], [9.12, 4.078, 8.451], [6.175, 8.903, 6.376], [10.335, 3.303, 2.677], [5.076, 1.976, 1.074], [4.234, 3.082, 5.87], [6.847, 1.29, 6.131], [9.878, 2.411, 5.784], [1.986, 1.587, 4.276], [7.837, 9.882, 9.265], [5.76, 2.906, 9.062], [1.791, 2.54, 8.562], [4.793, 10.09, 3.415], [6.893, 5.375, 6.739], [7.017, 7.194, 3.823], [9.931, 1.197, 10.561], [1.83, 0.475, 1.184], [5.232, 5.389, 0.936], [7.211, 3.887, 3.554], [9.591, 9.989, 4.902]], "W": [[1.268, 7.739, 4.643], [2.905, 7.841, 1.814], [2.255, 7.804, 9.29]], "Zn": [[9.826, 7.258, 9.624], [0.661, 5.063, 0.03], [3.322, 4.974, 9.013], [0.283, 10.314, 7.875], [6.174, 7.095, 9.417], [1.702, 4.652, 5.475], [3.045, 10.416, 6.734], [2.637, 4.395, 2.499], [8.698, 6.264, 1.153], [6.499, 8.654, 0.952], [9.269, 7.579, 6.816], [7.988, 3.406, 0.628], [4.645, 10.391, 10.102], [7.663, 0.697, 2.138], [4.032, 6.94, 6.306]]}}, "run_times": ["r²SCAN response to a field in our DFT code, 4 runs (99 to 102 atoms): 27 to 30 s each on one H100."]}